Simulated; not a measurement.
{"title": "Cl₂ replacing H on (*Si)(*SiH)₂SiH, on Si(110), with one H on each top Si atom", "sort": "exchange of an end group", "process": "chemical etching, by neutral molecules or atoms in a vacuum, with no ions, light or solvent", "equation": "(*Si)(*SiH)₂SiH + Cl₂(g) → (*Si)(*SiH)₂SiCl + HCl(g)", "notation": "A star marks an atom that is bound to the rest of the solid, a dot a dangling bond, and (g) one molecule or atom in the gas.", "surface": "Si(110), with one H on each top Si atom.", "molecules": ["Cl₂, chlorine"], "series": [{"series": "A molecule breaks one of a surface atom's bonds (the proton's relay: none; the surface: Si(110), with one H on each top Si atom; the site: 1; the bond: to H; the atom's end groups: H; the atom's bonds to the solid: 3)", "what_changes": "the etchant", "here": "Cl₂"}, {"series": "A molecule breaks one of a surface atom's bonds (the etchant: Cl₂; the proton's relay: none; the atom's end groups: H; the atom's bonds to the solid: 3; the kind of bond: an end group's)", "what_changes": "the surface and its site", "here": "Si(110), with one H on each top Si atom; site 1; (*Si)(*SiH)₂SiH; bond to H"}], "method": {"slab": "The slab was cut from the bulk crystal, with 5 atomic layers and an H-capped back. The lowest layer and its H are held. For this record DFT relaxed all but the 24 held atoms of the slab's 84 (Si₆₀H₂₄), in a periodic cell of 11.53 by 10.87 Å at 90° (1.25 nm²) that is 22.5 Å high. The cell's sides and the held atoms' places were set beforehand, with our DFT code, another plane-wave PAW code.", "dft": "Plane-wave PAW DFT in VASP 6.6.1, with a cutoff of 500 eV, a 2×2 mesh of k-points shifted from Γ by 0.5 and 0.5 of a step, Gaussian smearing of 0.01 eV and a dipole correction. Each gas is one molecule in a box, at the same cutoff. The PAW datasets are VASP's Cl_h, H_GW and Si, whose projectors are applied in real space on slabs. Structures were converged on r²SCAN+rVV10's own forces, to 0.03 eV/Å unless a doubt says otherwise, by our optimiser, in which a learned potential only chooses the next point. Each energy is then a single point from a fresh start, with its total moment held at a whole number. Where a closed shell on a slab had orbitals that polarise easily, or a narrow gap, a start with opposed moments was tried too, and a triplet if that won, if the gap was narrow or, in r²SCAN+rVV10, if one atom had filled and empty levels close together. A molecule with a small gap was tried at other total moments. Other methods began from r²SCAN+rVV10's moments, and on a slab kept an open shell's total. The lowest state is given, and that search can miss a lower one. The values in HSE06-D3(BJ), rev-vdW-DF2 and RPBE are such single points on r²SCAN+rVV10's structures, and not those methods' own minima or saddles. RPBE has no dispersion term, so can put a state that dispersion binds, as it does a large adsorbed molecule, far too high. Short launches in RPBE start each run, seed its spins, and print the charges of r²SCAN+rVV10's orbitals, which they then hold still. Their energies and forces, of which VASP can warn, aren't used. HSE06's exact exchange is on VASP's coarser grid (PRECFOCK = Fast), which by an estimate puts about 1% of such cases off by 0.02 to 0.05 eV, or over 10% of a small value.", "search": "Paths were searched with the potential PET-MAD (PET-MAD-S 1.6, learned from r²SCAN without spin), with D3(BJ) added. From 1 choice of reacting atoms it relaxed 80 poses with the bonds half made, tried to climb from 16 of them to saddles, and drove the bonds from 26 other starts, and found 0 paths. A path, or another reaction altogether, may exist. Beside those counts, a second search from 40 new starts, with another learned potential, offered DFT no further path. Paths that begin after some other reaction were refused. That was so for 10 of the first search's tries, so another reaction may come first. The lowest product was also sought by a second search, from new starts. In a further try DFT led the etchant to the bond along 2 open lines, which PET-MAD had helped to choose. On a line, one of the etchant's atoms was held near points 0.2 Å apart while the rest relaxed roughly, and was then let go. Saddles were sought freely from the humps of any line that ended as asked. Of 2 starts, none gave the step's new bonds with no other change, and none took the etchant to another atom or bond.", "zero_point_terms": "They are harmonic, from the vibrations of 9 atoms at and around the reacting bonds, with all the others held. DFT's are from central differences of 0.03 Å, which soften the turning of an X–H, so that a free H₂'s or HF's reads up to about 200i cm⁻¹. "}, "known_errors": ["Where 17 saddles from the same search were set against experiments, mostly for small molecules on silicon and metals, r²SCAN+rVV10's energy from the gas was off by 0.38 eV on average (70% of their mean size), and too low in 16. Against seven measured activation energies of eliminations from silanes, halodisilanes and germanes in the gas, r²SCAN+rVV10 with zero-point terms was off by 0.18 eV on average (8%), and missed our mark on the changes between like reactions (0.28 eV off, or about 100% of their mean size). On those molecules ωB97M-V (7%) and CCSD(T) (5%) met our marks. The highest step of one atom's removal didn't predict the measured activation energies of eight whole etches of Si and SiO₂, and missed our mark. Three of those, all by halogens or their atoms, had a stage for which no path to a stable product was found, and the other five were off by 0.8 eV on average (about 80%). These checks, and any counts of repeated searches, are from calculations in our DFT code, another code. The quickest 26 of 28 steps that were searched afresh in both codes had the same sort of outcome, though in one a search found only a part of the path. Their r²SCAN+rVV10 barriers and other energies differed by a mean 0.018 eV (under 2%), and by at most 0.05 eV but for two reaction energies (0.13 and 0.28 eV), whose searches probably found different products. The other 2 weren't compared.", "In a random 44 steps with a whole barrier, a harder search from another seed moved that by a mean 0.04 eV (3%), and lowered no highest saddle by over 0.05 eV, but in two it found only a barrier 0.3 or 0.5 eV (5 or 48%) higher. Of eight with a partial or stray path, it lowered one by 1.05 eV (75% of those barriers' mean). Of 11 with no barrier, it gave a saddle in one. ", "Energies are electronic ones, extrapolated to no smearing, with no zero-point, thermal or entropy terms and no spin–orbit coupling. They hold for this slab and coverage, and the slab's size wasn't varied for this case."], "doubts": ["In this step both of the molecule's halves form new bonds. A step in which one atom is taken and the rest escapes as a radical wasn't searched, and may be easier."], "reacting_bonds": {"mechanism_searched": "The reacting Si atom gains Cl, and the H atom from which it parts gains Cl.", "where_the_product's_search_began": "directly", "bonds_to_form": ["Si49–Cl85", "H73–Cl86"], "bonds_to_break": ["Cl85–Cl86", "Si49–H73"]}, "outcome": "No path for this step was found, so the barrier is unknown. The search ended thus: “The search with the potential found no path.” The product is the lowest that a separate search with the potential found, relaxed by DFT. But a freer search for the etchant's first reaction there, which has a record of its own, did find a path on which this bond parts.", "values": [{"quantity": "barrier", "definition": "No path was found.", "eV": null}, {"quantity": "reaction energy", "definition": "The energy of the products apart less that of the reactants apart. It's negative where the step releases energy.", "eV": {"r²SCAN+rVV10": -2.76, "HSE06-D3(BJ)": -2.76, "rev-vdW-DF2": -2.57, "RPBE": -2.36}, "agreement": "The slab's 3 methods with dispersion agree on the sign, and span 0.19 eV, or 7% of r²SCAN+rVV10's value. RPBE, without dispersion, has the same sign as r²SCAN+rVV10.", "zero_point_term_to_add_eV": {"r²SCAN+rVV10": -0.02}}], "states": {"about": "All of these are r²SCAN+rVV10's, unless a key names another method. An atom's number is its place in the cell, and a bonded neighbour is any atom within about 1.3 times the sum of the covalent radii, which at a saddle can be a mere contact. Stiff vibrations are the harmonic ones above 1300 cm⁻¹, of the atoms around the reacting bonds alone. A slab's gap and edges are those of the whole thin slab at its k-points, surface states and underside included, so they aren't the material's own. Those points omit Γ, so they can overstate even the slab's gap, and serve only to compare states. Where a molecule has no bound empty level, its LUMO is a state of its box. The dipole is the whole cell's, and is positive where its positive end is on top. Bader's charges are left out where their basins were doubtful, and on a slab with covalent bonds between like atoms, where their signs can mislead. Hirshfeld's are on another scale, and are usually several times smaller. ", "in_order": [{"state": "the surface before the step", "is": "a minimum", "lengths_Å": {"Si49–H73": 1.49}, "stiff_vibrations_per_cm": [2144, 2145, 2150], "bonded_neighbours_Å": {"Si49": "H73 1.49, Si56 2.34, Si58 2.34, Si46 2.35", "H73": "Si49 1.49"}, "hirshfeld_charges_e": {"Si49": 0.07, "H73": -0.07}, "gap_eV": {"r²SCAN+rVV10": 2.07, "HSE06-D3(BJ)": 2.51}, "band_edges_from_the_vacuum_eV": {"r²SCAN+rVV10": {"highest_filled": -5.31, "lowest_empty": -3.23}, "HSE06-D3(BJ)": {"highest_filled": -5.55, "lowest_empty": -3.04}}, "dipole_e_Å": 0.0}, {"state": "the arriving gas", "is": "a molecule of Cl₂", "lengths_Å": {"Cl85–Cl86": 1.99}, "bonded_neighbours_Å": {"Cl85": "Cl86 1.99", "Cl86": "Cl85 1.99"}, "hirshfeld_charges_e": {"Cl85": 0.0, "Cl86": 0.0}, "homo_lumo_gap_eV": {"r²SCAN+rVV10": 3.5, "HSE06-D3(BJ)": 4.8}}, {"state": "the surface after the step", "is": "a minimum", "lengths_Å": {"Si49–Cl85": 2.09}, "stiff_vibrations_per_cm": [2151, 2153], "bonded_neighbours_Å": {"Si49": "Cl85 2.09, Si58 2.34, Si56 2.34, Si46 2.35", "Cl85": "Si49 2.09"}, "hirshfeld_charges_e": {"Si49": 0.1, "Cl85": -0.09}, "gap_eV": {"r²SCAN+rVV10": 2.08, "HSE06-D3(BJ)": 2.51}, "band_edges_from_the_vacuum_eV": {"r²SCAN+rVV10": {"highest_filled": -5.47, "lowest_empty": -3.39}, "HSE06-D3(BJ)": {"highest_filled": -5.72, "lowest_empty": -3.2}}, "dipole_e_Å": -0.11}, {"state": "the leaving gas", "is": "a molecule of HCl", "lengths_Å": {"H73–Cl86": 1.28}, "stiff_vibrations_per_cm": [2972], "bonded_neighbours_Å": {"H73": "Cl86 1.28", "Cl86": "H73 1.28"}, "hirshfeld_charges_e": {"H73": 0.11, "Cl86": -0.11}, "homo_lumo_gap_eV": {"r²SCAN+rVV10": 7.79, "HSE06-D3(BJ)": 8.31}}]}, "structures": {"about": "Positions in Å of the reacting groups and the atoms that hold them, with the vacuum along +z. The minima and saddles are r²SCAN+rVV10's. The slab is periodic in its plane, so two bonded atoms may be printed a cell apart.", "the surface before the step": "Si46 5.77 2.72 12.96; Si49 5.77 4.09 14.87; Si56 3.84 5.43 14.87; Si58 7.69 5.43 14.87; H73 5.76 3.21 16.08", "the surface after the step": "Si46 5.76 2.71 12.97; Si49 5.76 4.14 14.84; Si56 3.83 5.45 14.86; Si58 7.70 5.45 14.86; Cl85 5.76 3.02 16.60"}, "run_times": ["search for the step's paths with the learned potential PET-MAD and D3(BJ), 2 runs (86 atoms): 1,230 to 5,327 s each on 16 vCPUs (AMD EPYC).", "starts for a second search with the learned potential PET-MAD and D3(BJ), 2 runs (86 atoms): 275 to 296 s each on 8 vCPUs (AMD EPYC).", "searches for saddles and their ends with a learned potential, and not DFT, 2 runs (86 atoms): 147 to 266 s each on one shared H100.", "search for the lowest product with the learned potential PET-MAD and D3(BJ) (86 atoms): 110 s on 16 vCPUs (AMD EPYC).", "r²SCAN+rVV10 relaxation in VASP, with the learned potential PET-MAD choosing the steps (84 atoms): 458 s on 16 vCPUs (Intel Xeon).", "r²SCAN+rVV10 single point in VASP, after a rough start in RPBE, 9 runs (84 to 86 atoms): 211 to 1,589 s each on 32 vCPUs (AMD EPYC, Intel Xeon).", "r²SCAN+rVV10 relaxation of a molecule in VASP, with the learned potential PET-MAD choosing the steps, 2 runs (2 atoms): 55 to 92 s each on 8 vCPUs (AMD EPYC, Intel Xeon).", "r²SCAN+rVV10 single point of a molecule in VASP, after a rough start in RPBE, 2 runs (2 atoms): 75 to 130 s each on 8 vCPUs (AMD EPYC, Intel Xeon).", "first guesses at the step's saddles with the learned potential PET-MAD and D3(BJ) (86 atoms): 216 s on 16 vCPUs (Intel Xeon).", "relaxations with a learned potential, and not DFT (84 atoms): 13 s on one shared H100.", "checks of the proposed structures with the learned potential PET-MAD and D3(BJ) (86 atoms): 26 s on 8 vCPUs (AMD EPYC).", "r²SCAN+rVV10 relaxation in VASP, with the learned potential PET-MAD choosing the steps, 5 runs (84 to 86 atoms): 235 to 538 s each on 32 vCPUs (AMD EPYC, Intel Xeon).", "rev-vdW-DF2 single point of a molecule in VASP, after a rough start in RPBE, 2 runs (2 atoms): 50 to 137 s each on 8 vCPUs (AMD EPYC, Intel Xeon).", "RPBE single point of a molecule in VASP, after a rough start in RPBE, 2 runs (2 atoms): 15 to 50 s each on 8 vCPUs (AMD EPYC).", "HSE06-D3(BJ) single point of a molecule in VASP, after a rough start in RPBE, 2 runs (2 atoms): 27 to 31 s each on 8 vCPUs (AMD EPYC, Intel Xeon).", "rev-vdW-DF2 single point in VASP, after a rough start in RPBE, 6 runs (84 to 86 atoms): 115 to 650 s each on 16 vCPUs (AMD EPYC, Intel Xeon).", "RPBE single point in VASP, after a rough start in RPBE, 6 runs (84 to 86 atoms): 140 to 424 s each on 16 vCPUs (AMD EPYC, Intel Xeon).", "HSE06-D3(BJ) single point in VASP, after a rough start in RPBE, 6 runs (84 to 86 atoms): 727 to 3,404 s each on 32 vCPUs (AMD EPYC, Intel Xeon).", "r²SCAN+rVV10 force constants by finite differences in VASP, 6 runs (84 to 86 atoms): 1,244 to 3,349 s each on 32 vCPUs (AMD EPYC, Intel Xeon).", "r²SCAN+rVV10 force constants by finite differences in VASP, 2 runs (2 atoms): 252 to 271 s each on 8 vCPUs (AMD EPYC, Intel Xeon).", "single points on a second search's paths with the learned potential PET-MAD and D3(BJ) (86 atoms): 31 s on 4 vCPUs (Intel Xeon).", "r²SCAN+rVV10 search for saddles and their ends in VASP, with the learned potential PET-MAD choosing the steps (86 atoms): 21,560 s on 32 vCPUs (AMD EPYC).", "search for open lines to the bond with the learned potential PET-MAD and D3(BJ) (86 atoms): 332 s on 16 vCPUs (Intel Xeon).", "r²SCAN+rVV10 search for a direct attack in VASP, with the learned potential PET-MAD choosing the steps, 2 runs (86 atoms): 2,231 to 2,373 s each on 32 vCPUs (AMD EPYC)."]}